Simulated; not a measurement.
{"formula": "Sr2GdCu2GaO7", "space_group": "Ima2", "property": "infrared spectrum", "method": {"name": "r²SCAN, from the harmonic vibrations at Γ and the Born charges, with those charges from Berry phases, and with the electronic permittivity in HSE06", "program": "dft", "known_error": "In our tests of r²SCAN on 200 measured infrared and Raman lines of 41 crystals, half of the frequencies were within 1.6% and nine in ten within 7%, soft ones worst, but no intensity was compared with a measurement; none of those tests was on a magnet."}, "notes": ["In our tests HSE06's electronic permittivity was 5% below the measured one in MnO, and 7 to 25% below PBEsol+U's in four oxides.", "By symmetry, the optical modes are 18A2, seen in Raman spectra alone; and 19A1 + 18B1 + 20B2, seen in both Raman and infrared spectra.", "Only a few kinds of bond are examined in naming a mode's motion, so it may also stretch others.", "The magnetic order has less symmetry than the atoms, and the modes are averaged over its domains, so any splitting that it causes is left out.", "The lines are at their harmonic, transverse frequencies. Stability away from Γ wasn't calculated. Intensities are areas, averaged over directions and for a mole of the formula as it's written. A relative one has the largest as 100, and is null where symmetry forbids the line. Brackets give the direction of the field that is absorbed. Only the main shares of the kinetic energy are given.", "The remaining notes are on the crystal's structure and ground state.", "r²SCAN can choose the wrong magnetic order, or give one to a crystal that really has none."], "caution": "Some of these results are doubtful; see the notes after them.", "structure": {"cell": {"a": 22.939, "b": 5.489, "c": 5.39}, "sites": [["Sr", "8c", 0.1514, 0.0159, 0], ["Gd", "4a", 0, 0, -0.0029], ["Cu", "8c", 0.0727, 0.5008, -0.0031], ["Ga", "4b", 0.25, 0.57, 0.0386], ["O", "4b", 0.25, 0.6194, 0.3872], ["O", "8c", 0.0635, 0.2477, 0.7489], ["O", "8c", 0.066, 0.7511, 0.2455], ["O", "8c", 0.1764, 0.0432, 0.4747]], "relaxed_in": "r²SCAN", "starting_structure": "a calculated one from the Open Quantum Materials Database"}, "values": {"infrared_active_lines": 57, "strongest_line_cm-1": 346, "its_intensity_km_per_mol": 809, "total_intensity_km_per_mol": 8049, "highest_polar_longitudinal_frequency_cm-1": 714, "lines": [{"frequency_cm-1": 74, "symmetry": "B2 (∥ b)", "relative_intensity": 0, "raman_active": true, "kinetic_energy": "Gd 43%, Sr 25%, Ga 16%"}, {"frequency_cm-1": 76, "symmetry": "A1 (∥ c)", "relative_intensity": 0, "raman_active": true, "kinetic_energy": "Gd 39%, Ga 24%, O 16%"}, {"frequency_cm-1": 78, "symmetry": "B1 (∥ a)", "relative_intensity": 0, "raman_active": true, "kinetic_energy": "Sr 81%"}, {"frequency_cm-1": 83, "symmetry": "A2", "relative_intensity": null, "raman_active": true, "kinetic_energy": "Sr 74%"}, {"frequency_cm-1": 105, "symmetry": "B2 (∥ b)", "relative_intensity": 0, "raman_active": true, "kinetic_energy": "Gd 62%, Sr 29%"}, {"frequency_cm-1": 108, "symmetry": "A1 (∥ c)", "relative_intensity": 9, "raman_active": true, "kinetic_energy": "Sr 50%, Ga 25%, O 18%"}, {"frequency_cm-1": 111, "symmetry": "A1 (∥ c)", "relative_intensity": 6, "raman_active": true, "kinetic_energy": "O 93%"}, {"frequency_cm-1": 115, "symmetry": "B1 (∥ a)", "relative_intensity": 0, "raman_active": true, "kinetic_energy": "Cu 38%, Sr 25%, Ga 16%"}, {"frequency_cm-1": 125, "symmetry": "A2", "relative_intensity": null, "raman_active": true, "kinetic_energy": "Sr 85%"}, {"frequency_cm-1": 126, "symmetry": "A2", "relative_intensity": null, "raman_active": true, "kinetic_energy": "Sr 66%, O 16%"}, {"frequency_cm-1": 126, "symmetry": "B2 (∥ b)", "relative_intensity": 0, "raman_active": true, "kinetic_energy": "Sr 92%"}, {"frequency_cm-1": 127, "symmetry": "A1 (∥ c)", "relative_intensity": 3, "raman_active": true, "kinetic_energy": "Sr 57%, Ga 18%"}, {"frequency_cm-1": 132, "symmetry": "B1 (∥ a)", "relative_intensity": 0, "raman_active": true, "kinetic_energy": "Gd 93%"}, {"frequency_cm-1": 134, "symmetry": "A1 (∥ c)", "relative_intensity": 0, "raman_active": true, "kinetic_energy": "Cu 89%"}, {"frequency_cm-1": 134, "symmetry": "A2", "relative_intensity": null, "raman_active": true, "kinetic_energy": "Gd 89%"}, {"frequency_cm-1": 141, "symmetry": "B2 (∥ b)", "relative_intensity": 4, "raman_active": true, "kinetic_energy": "Sr 30%, Ga 27%, Gd 25%"}, {"frequency_cm-1": 141, "symmetry": "A2", "relative_intensity": null, "raman_active": true, "kinetic_energy": "Cu 49%, Sr 25%, O 17%"}, {"frequency_cm-1": 145, "symmetry": "B1 (∥ a)", "relative_intensity": 0, "raman_active": true, "kinetic_energy": "Sr 44%, Cu 37%, O 17%"}, {"frequency_cm-1": 147, "symmetry": "B1 (∥ a)", "relative_intensity": 0, "raman_active": true, "kinetic_energy": "Sr 66%, Cu 24%"}, {"frequency_cm-1": 147, "symmetry": "A2", "relative_intensity": null, "raman_active": true, "kinetic_energy": "Cu 48%, Sr 24%, O 24%"}, {"frequency_cm-1": 150, "symmetry": "B2 (∥ b)", "relative_intensity": 17, "raman_active": true, "kinetic_energy": "Cu 51%, Gd 26%"}, {"frequency_cm-1": 154, "symmetry": "B2 (∥ b)", "relative_intensity": 2, "raman_active": true, "kinetic_energy": "Cu 65%, Sr 17%"}, {"frequency_cm-1": 161, "symmetry": "A2", "relative_intensity": null, "raman_active": true, "kinetic_energy": "Cu 44%, Ga 24%, O 24%"}, {"frequency_cm-1": 162, "symmetry": "A1 (∥ c)", "relative_intensity": 28, "raman_active": true, "kinetic_energy": "Cu 42%, Gd 27%, O 21%"}, {"frequency_cm-1": 168, "symmetry": "A1 (∥ c)", "relative_intensity": 6, "raman_active": true, "kinetic_energy": "Sr 57%, O 22%, Ga 18%"}, {"frequency_cm-1": 171, "symmetry": "B1 (∥ a)", "relative_intensity": 16, "raman_active": true, "kinetic_energy": "Gd 34%, O 25%, Cu 24%"}, {"frequency_cm-1": 171, "symmetry": "B2 (∥ b)", "relative_intensity": 16, "raman_active": true, "kinetic_energy": "Sr 34%, Ga 20%, Cu 19%"}, {"frequency_cm-1": 187, "symmetry": "B2 (∥ b)", "relative_intensity": 4, "raman_active": true, "kinetic_energy": "O 46%, Sr 30%, Ga 21%"}, {"frequency_cm-1": 189, "symmetry": "B1 (∥ a)", "relative_intensity": 20, "raman_active": true, "kinetic_energy": "O 65%"}, {"frequency_cm-1": 196, "symmetry": "A2", "relative_intensity": null, "raman_active": true, "kinetic_energy": "O 98%"}, {"frequency_cm-1": 204, "symmetry": "A1 (∥ c)", "relative_intensity": 0, "raman_active": true, "kinetic_energy": "Sr 67%, Ga 18%, O 15%"}, {"frequency_cm-1": 210, "symmetry": "B1 (∥ a)", "relative_intensity": 2, "raman_active": true, "kinetic_energy": "O 96%"}, {"frequency_cm-1": 219, "symmetry": "B1 (∥ a)", "relative_intensity": 32, "raman_active": true, "kinetic_energy": "O 40%, Sr 32%, Ga 21%"}, {"frequency_cm-1": 236, "symmetry": "B2 (∥ b)", "relative_intensity": 0, "raman_active": true, "kinetic_energy": "O 88%"}, {"frequency_cm-1": 238, "symmetry": "A1 (∥ c)", "relative_intensity": 42, "raman_active": true, "kinetic_energy": "O 76%, Ga 23%"}, {"frequency_cm-1": 240, "symmetry": "A2", "relative_intensity": null, "raman_active": true, "kinetic_energy": "O 84%"}, {"frequency_cm-1": 243, "symmetry": "A1 (∥ c)", "relative_intensity": 0, "raman_active": true, "kinetic_energy": "O 93%"}, {"frequency_cm-1": 256, "symmetry": "B1 (∥ a)", "relative_intensity": 0, "raman_active": true, "kinetic_energy": "O 91%"}, {"frequency_cm-1": 256, "symmetry": "B2 (∥ b)", "relative_intensity": 42, "raman_active": true, "kinetic_energy": "O 82%, Ga 16%"}, {"frequency_cm-1": 264, "symmetry": "A2", "relative_intensity": null, "raman_active": true, "kinetic_energy": "O 66%, Ga 30%"}, {"frequency_cm-1": 298, "symmetry": "A1 (∥ c)", "relative_intensity": 0, "raman_active": true, "kinetic_energy": "Cu 68%, O 23%"}, {"frequency_cm-1": 299, "symmetry": "B1 (∥ a)", "relative_intensity": 20, "raman_active": true, "kinetic_energy": "O 95%"}, {"frequency_cm-1": 300, "symmetry": "A2", "relative_intensity": null, "raman_active": true, "kinetic_energy": "O 92%"}, {"frequency_cm-1": 300, "symmetry": "B2 (∥ b)", "relative_intensity": 0, "raman_active": true, "kinetic_energy": "Cu 92%"}, {"frequency_cm-1": 311, "symmetry": "A1 (∥ c)", "relative_intensity": 0, "raman_active": true, "kinetic_energy": "O 49%, Cu 30%, Ga 18%"}, {"frequency_cm-1": 312, "symmetry": "B1 (∥ a)", "relative_intensity": 7, "raman_active": true, "kinetic_energy": "Cu 84%"}, {"frequency_cm-1": 313, "symmetry": "A2", "relative_intensity": null, "raman_active": true, "kinetic_energy": "Cu 86%"}, {"frequency_cm-1": 322, "symmetry": "B2 (∥ b)", "relative_intensity": 4, "raman_active": true, "kinetic_energy": "O 91%"}, {"frequency_cm-1": 324, "symmetry": "B1 (∥ a)", "relative_intensity": 96, "raman_active": true, "kinetic_energy": "O 72%"}, {"frequency_cm-1": 327, "symmetry": "B2 (∥ b)", "relative_intensity": 1, "raman_active": true, "kinetic_energy": "O 67%, Ga 26%"}, {"frequency_cm-1": 332, "symmetry": "A1 (∥ c)", "relative_intensity": 85, "raman_active": true, "kinetic_energy": "O 84%, Cu 15%"}, {"frequency_cm-1": 346, "symmetry": "B2 (∥ b)", "relative_intensity": 100, "raman_active": true, "kinetic_energy": "O 83%, Cu 17%"}, {"frequency_cm-1": 368, "symmetry": "B1 (∥ a)", "relative_intensity": 0, "raman_active": true, "kinetic_energy": "O 89%"}, {"frequency_cm-1": 378, "symmetry": "A2", "relative_intensity": null, "raman_active": true, "kinetic_energy": "O 87%"}, {"frequency_cm-1": 387, "symmetry": "A1 (∥ c)", "relative_intensity": 24, "raman_active": true, "kinetic_energy": "O 83%, Ga 16%", "motion": "stretches Ga–O"}, {"frequency_cm-1": 405, "symmetry": "A2", "relative_intensity": null, "raman_active": true, "kinetic_energy": "O 97%"}, {"frequency_cm-1": 424, "symmetry": "B2 (∥ b)", "relative_intensity": 12, "raman_active": true, "kinetic_energy": "O 96%"}, {"frequency_cm-1": 433, "symmetry": "A1 (∥ c)", "relative_intensity": 0, "raman_active": true, "kinetic_energy": "O 96%"}, {"frequency_cm-1": 437, "symmetry": "A1 (∥ c)", "relative_intensity": 0, "raman_active": true, "kinetic_energy": "O 100%", "motion": "stretches Cu–O"}, {"frequency_cm-1": 441, "symmetry": "B1 (∥ a)", "relative_intensity": 0, "raman_active": true, "kinetic_energy": "O 100%", "motion": "stretches Cu–O"}, {"frequency_cm-1": 448, "symmetry": "B2 (∥ b)", "relative_intensity": 9, "raman_active": true, "kinetic_energy": "O 84%, Ga 16%"}, {"frequency_cm-1": 466, "symmetry": "B1 (∥ a)", "relative_intensity": 6, "raman_active": true, "kinetic_energy": "O 94%"}, {"frequency_cm-1": 514, "symmetry": "A2", "relative_intensity": null, "raman_active": true, "kinetic_energy": "O 100%"}, {"frequency_cm-1": 544, "symmetry": "B2 (∥ b)", "relative_intensity": 46, "raman_active": true, "kinetic_energy": "O 93%", "motion": "stretches Ga–O"}, {"frequency_cm-1": 586, "symmetry": "A2", "relative_intensity": null, "raman_active": true, "kinetic_energy": "O 90%", "motion": "stretches Cu–O"}, {"frequency_cm-1": 586, "symmetry": "B1 (∥ a)", "relative_intensity": 0, "raman_active": true, "kinetic_energy": "O 87%", "motion": "stretches Cu–O"}, {"frequency_cm-1": 590, "symmetry": "A1 (∥ c)", "relative_intensity": 75, "raman_active": true, "kinetic_energy": "O 87%", "motion": "stretches Cu–O"}, {"frequency_cm-1": 590, "symmetry": "A1 (∥ c)", "relative_intensity": 65, "raman_active": true, "kinetic_energy": "O 92%", "motion": "stretches Ga–O"}, {"frequency_cm-1": 594, "symmetry": "B2 (∥ b)", "relative_intensity": 61, "raman_active": true, "kinetic_energy": "O 91%", "motion": "stretches Cu–O"}, {"frequency_cm-1": 603, "symmetry": "A2", "relative_intensity": null, "raman_active": true, "kinetic_energy": "O 90%", "motion": "stretches Cu–O"}, {"frequency_cm-1": 610, "symmetry": "B2 (∥ b)", "relative_intensity": 40, "raman_active": true, "kinetic_energy": "O 96%", "motion": "stretches Cu–O"}, {"frequency_cm-1": 638, "symmetry": "A2", "relative_intensity": null, "raman_active": true, "kinetic_energy": "O 87%", "motion": "stretches Ga–O and Cu–O"}, {"frequency_cm-1": 647, "symmetry": "A1 (∥ c)", "relative_intensity": 2, "raman_active": true, "kinetic_energy": "O 96%", "motion": "stretches Ga–O"}, {"frequency_cm-1": 657, "symmetry": "B1 (∥ a)", "relative_intensity": 87, "raman_active": true, "kinetic_energy": "O 78%, Ga 21%", "motion": "stretches Ga–O"}, {"frequency_cm-1": 678, "symmetry": "B2 (∥ b)", "relative_intensity": 0, "raman_active": true, "kinetic_energy": "O 99%", "motion": "stretches Ga–O"}]}, "ground_state": {"method": "r²SCAN", "program": "dft", "energy_above_hull_meV_per_atom": 0, "magnetic_order": "antiferromagnetic", "kind_of_order_is_decided_in_this_method": false}, "notes_on_the_results": {"notes": ["The second strongest line, at 324 cm⁻¹, is 96% as strong as the strongest, so a small error could make them change places.", "The Born charges, as means over directions and each element's atoms, are 2.55 for Sr, 3.79 for Gd, 1.95 for Cu, 2.70 for Ga and −2.21 for O. A line's dipole needn't follow from the mean Born charges, since their principal values run from 1.09 to 2.47 for Cu and from −3.05 to −1.56 for O.", "The remaining notes are on the crystal's structure and ground state.", "The magnetic order is undecided, since the lowest states are too close to rank with confidence.", "Without a U, the gap in r²SCAN of a compound with moments on an open d shell can be several times too narrow."]}, "run_times": {"this_property": ["r²SCAN finite-difference Γ-point phonons with their ground state (26 atoms, 64 k-points, spin-polarised): 62 min on 16 vCPUs (Intel Xeon).", "r²SCAN single point with Berry-phase polarisation, 79 runs (26 atoms, 7×7×7 k-mesh, spin-polarised): 2.8 to 10 min each on 16 vCPUs (Intel Xeon), summing to 7.0 h.", "HSE06 single point (26 atoms, 25 k-points, spin-polarised): 2.2 min on 16 vCPUs (Intel Xeon).", "HSE06 DFPT permittivity and Born charges with their ground state (26 atoms, 25 k-points, further k-points of its own for the field's response, spin-polarised): 27 min on 32 vCPUs (Intel Xeon).", "Together these used 144 vCPU-hours."]}}